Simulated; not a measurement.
{"formula": "Mg6Rh2Au", "space_group": "P-3m1", "property": "relaxed structure and formation energy", "method": {"name": "r²SCAN", "program": "dft", "known_error": "On alloys and other crystals with few anions or none in our tests, it missed measured formation enthalpies by 0.05 eV per atom and volumes by 1.5% on average. Its competing phases and elements may have used any of our builds. Put on one zero, their energies agreed within 0.13 meV per atom in nine of ten, but about one magnetic run in fifty ended in another state."}, "notes": ["A learned potential took the relaxation's first steps, and DFT finished it. No distortion of lower symmetry was looked for, except any that an order of spins or orbitals brings, so the crystal may be unstable against one.", "The values with spin–orbit coupling rest on a further run, with no atom moved. All the others leave it out.", "The hull is built from a list of measured and predicted phases of these elements, in the same method. Most of those were relaxed by a learned potential and then loosely by DFT, which in a few left the potential's cell as it was.", "In our tests the cohesive energies of 22 transition metals missed by 0.4 eV per atom on average, and a compound carries its elements' errors in proportion.", "The states at the Fermi level are averaged over about 0.1 eV.", "A label such as Mg1 counts that element's sites, in the structure's order.", "The formation energy is relative to hcp Mg, fcc Rh and fcc Au.", "Our list of phases has no other structure of this formula, so none was compared."], "structure": {"cell": {"a": 4.562, "c": 8.534}, "sites": [["Mg", "2c", 0, 0, 0.3063], ["Mg", "2d", "1/3", "2/3", 0.0971], ["Mg", "2d", "1/3", "2/3", 0.4395], ["Rh", "2d", "1/3", "2/3", 0.7601], ["Au", "1a", 0, 0, 0]], "relaxed_in": "r²SCAN", "before_relaxation": {"source": "a calculated one from the Alexandria database", "space_group": "P-3m1", "cell": {"a": 4.588, "c": 8.665}, "sites": [["Mg", "2c", 0, 0, 0.3055], ["Mg", "2d", "1/3", "2/3", 0.0977], ["Mg", "2d", "1/3", "2/3", 0.4383], ["Rh", "2d", "1/3", "2/3", 0.7563], ["Au", "1a", 0, 0, 0]]}}, "values": {"formation_energy_eV_per_atom": -0.391, "energy_above_hull_meV_per_atom": 65, "cohesive_energy_eV_per_atom": 3.12, "band_gap_eV": 0.0, "states_at_fermi_level_per_eV_per_atom": 0.45, "unenhanced_sommerfeld_coefficient_mJ_per_K2_per_mol_of_atoms": 1.06, "density_g_per_cm3": 5.92, "volume_Å3_per_atom": 17.09, "magnetic_order": "none", "formation_energy_with_spin_orbit_eV_per_atom": -0.394, "band_gap_with_spin_orbit_eV": 0.0, "states_at_fermi_level_with_spin_orbit_per_eV_per_atom": 0.45, "dimensions_of_bonding": 3, "is_polar": false, "nearest_neighbours_Å": {"Mg–Au": 2.61, "Mg–Rh": 2.69}, "neighbours": {"Mg1": "1 Au at 2.61 Å, 3 Rh at 2.69 Å and 7 Mg (3 at 2.87, 3 at 3.18 and 1 at 3.31 Å)", "Mg2": "3 Au at 2.76 Å, 4 Rh (1 at 2.88 and 3 at 2.90 Å) and 7 Mg (1 at 2.92, 3 at 3.11 and 3 at 3.18 Å)", "Mg3": "4 Rh (1 at 2.74 and 3 at 3.14 Å) and 7 Mg (3 at 2.83, 3 at 2.87 and 1 at 2.92 Å)", "Rh": "11 Mg at 2.69 to 3.14 Å", "Au": "8 Mg (2 at 2.61 and 6 at 2.76 Å) [cube]"}, "shortest_distances_of_other_pairs_Å": {"Rh–Au": 3.34}, "lowest_mixture_of_other_formulas": [{"formula": "Mg2Rh", "space_group": "I4/mmm", "share_of_atoms": 0.667, "formation_energy_eV_per_atom": -0.429, "structure_is_from": "the Materials Project"}, {"formula": "Mg2Au", "space_group": "Pnma", "share_of_atoms": 0.333, "formation_energy_eV_per_atom": -0.512}], "energy_above_that_mixture_meV_per_atom": 65}, "notes_on_the_results": {"notes": ["No lower state came from starting with parallel or opposed spins."]}, "run_times": {"relaxation_and_ground_state": ["The learned potential PET-MAD, first guess at the structure, which DFT may not use (9 atoms): 15 s on 4 vCPUs (AMD EPYC).", "r²SCAN single point, 8 runs (9 atoms): from 8 s (243 k-points, light settings) to 25 s (243 k-points, spin-polarised, light settings) on 4 vCPUs (Intel Xeon), summing to 1.9 min.", "r²SCAN single point, 4 runs (18 atoms, 128 k-points, spin-polarised, light settings): 14 to 31 s each on 16 vCPUs, summing to 79 s.", "r²SCAN relaxation (9 atoms, 320 k-points, 5 steps): 11 s on 16 vCPUs (Intel Xeon).", "r²SCAN single point with band energies (9 atoms, 375 k-points, bands at 208 k-points): 14 s on 16 vCPUs (Intel Xeon).", "r²SCAN single point with density of states (9 atoms, 196 k-points, 1,568-point k-mesh for the density of states): 8 s on 16 vCPUs (Intel Xeon).", "r²SCAN+SOC single point with density of states (9 atoms, 196 k-points, 1,568-point k-mesh for the density of states): 40 s on 16 vCPUs (Intel Xeon).", "Together these used 49 vCPU-minutes."]}}